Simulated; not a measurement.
{"material": "amorphous SiO₂/largely crystalline HfO₂ with an oxide layer of Tb, at 10.9×10¹⁴ cations/cm²", "family": "thinner and thicker dipole layers between amorphous silica and largely crystalline hafnia", "design": {"dopant": "Tb", "codopant": null, "share": 50, "cations": 12}, "added_cations_1e14_per_cm2": {"Tb": 10.88}, "method": "Learned potentials made this structure. NEP89 quenched the two films, and PET-MAD relaxed them, and then, with every mass set to 25 u, melted the middle of the stack at 5000 K, held it at 3200 K for 4.5 ps, cooled it to 1400 K in 9 ps and then to 100 K, and relaxed it. r²SCAN in our DFT code at 500 eV (PAW, Γ point, dipole correction) then relaxed it for up to 12 steps, towards 0.12 eV/Å. Atoms tagged 0 stayed where the potentials put them, and those tagged 2 moved as one body. The undoped stacks' and crystalline oxides' values were calculated beforehand in our DFT code, with the same PAW files. A threshold shift is the vacuum step of a blank, which is the same stack with a layer of HfO₂, less this stack's. The learned potential is poor for open 4f shells, so it melted Y in place of Tb, and only the DFT relaxation tells the two apart. There Tb is trivalent, with its 4f electrons held in the core, so their levels are left out of the gap. The blank's layer has as many cations as this one. What HSE06 adds to the blank is taken from a blank with eight. No cell was tested for whether bonds still join the silica to the hafnia.", "check_against_measurements": "At this dose the method failed its check. With La, Al and Y, mean shifts from the blank were 0.37 V off, where predicting no shift gives 0.29, though the three came out in the measured order. From the stack with no layer, which wasn't the check's zero, they were 0.20 V off. The measured values were interpolated or scaled from other doses, and the other elements and quantities are unchecked at this one. No measured shift was compared for Tb.", "limits": "There is no silicon channel, gate metal or fixed charge, and the layer was put at the interface by hand. The potentials have no explicit long-range electrostatics. PET-MAD's energies favour large dipoles more than r²SCAN's do, so it probably exaggerates differences between layers. The slab's free faces can set its gap. The melt's height is fixed by an assumed volume for each oxide, which the added thickness mostly repeats.", "note": "This is one small glass. Its step scatters from glass to glass by 0.6 to 1.2 V, depending on the layer, so only the mean of many is a prediction. A state's shares are as our DFT code divides it among the atoms, and another division would give other shares.", "caution": "Some of these results are doubtful; see the notes after them.", "zero_of_the_shifts": "The blank only adds HfO₂ to HfO₂, which should shift nothing, yet its vacuum step lies 0.41 ± 0.05 V from that of the stack with no layer, for an unknown cause. So the zero of these shifts is unsure by about that much, and those from the blank were mostly more negative than the measured ones.", "threshold_shift_of_all_cells_V": {"mean": -0.633, "standard_error": 0.089, "cells": 128, "mean_from_the_stack_with_no_layer": -0.223}, "r2SCAN": {"vacuum_step_hafnia_less_silica_eV": -0.695, "slab_gap_eV": 3.985, "highest_filled_state_shares": {"O": 0.94, "Si": 0.0, "Hf": 0.01, "Tb": 0.04}, "lowest_empty_state_shares": {"O": 0.45, "Si": 0.02, "Hf": 0.36, "Tb": 0.17}, "threshold_shift_V": -1.556, "largest_force_left_eV_per_angstrom": 0.837, "dopants": {"Tb": {"effective_coordination_number": 5.77, "oxygen_bond_angstrom": 2.31, "share_of_its_oxygens_on_Si": 0.33, "share_of_its_oxygens_on_Hf": 0.65}}, "Si_O_Si_bridges": 41, "oxygens_on_one_Si": 14, "O_O_bonds": 0}, "structure_from_the_learned_potentials": {"cell_angstrom": [10.5, 10.5, 30.0], "elements": "O O O O O Si Si Si Si O Si Si O O O O O O O O Si Si O O Si Si O O O O Si O O Si Si O O Si O O Si Si Si Si O Si O O O O O O Si Si O O O Si O O O O O Si O O O O O Si O O Hf O Hf Hf Hf Hf O O O O O O O O O O O Hf O O O O O O O O O O O O O O Hf Hf Hf O O O O O Hf Hf Hf O O O O O Hf Hf Hf Hf Hf Hf O Hf O Hf Hf O O O O O Hf Hf O O Hf O O O O O Tb Tb O O Tb Tb O O O Tb Tb O O O O Tb Tb Tb Tb O Tb O O O O O O Tb", "tags": "011010011110010011100101011000111100001111111011100001110000000000111001221111211121211221222121121212211212212121211212122122221122111121222112111111111111111111111111111111", "positions_angstrom": [[1.5, 6.109, 8.375], [0.763, 10.218, 11.422], [4.059, 7.502, 14.912], [9.453, 1.032, 5.048], [2.062, 9.12, 13.835], [4.208, 8.184, 6.053], [9.647, 2.476, 5.843], [9.557, 7.089, 11.52], [2.83, 7.6, 13.885], [3.979, 9.199, 10.497], [7.701, 4.112, 9.363], [3.072, 6.487, 8.242], [7.533, 4.379, 7.745], [5.477, 2.18, 14.887], [8.498, 3.562, 5.43], [2.8, 2.696, 7.367], [1.935, 1.054, 9.522], [4.869, 2.968, 11.185], [5.484, 7.114, 11.444], [9.347, 2.106, 7.406], [7.524, 4.675, 6.158], [10.15, 4.136, 11.429], [7.769, 8.031, 7.487], [6.836, 5.172, 12.787], [6.704, 9.218, 7.517], [0.434, 7.379, 8.657], [9.954, 8.165, 12.642], [3.265, 4.152, 5.283], [8.193, 6.123, 5.774], [9.105, 8.671, 5.247], [3.942, 2.336, 15.37], [9.211, 4.108, 10.055], [9.714, 0.433, 9.476], [6.222, 2.135, 11.006], [9.963, 10.041, 5.56], [0.976, 9.902, 5.04], [5.645, 8.907, 6.332], [2.952, 1.328, 8.232], [5.882, 0.552, 10.706], [6.55, 5.237, 16.126], [1.732, 10.371, 12.789], [4.043, 7.619, 10.986], [0.782, 10.354, 9.772], [6.74, 6.101, 11.48], [10.055, 7.123, 9.971], [2.338, 2.895, 5.811], [9.524, 3.238, 12.665], [3.56, 6.679, 9.768], [6.807, 5.245, 10.093], [3.351, 7.867, 7.406], [0.69, 3.065, 5.679], [9.98, 10.101, 7.182], [4.397, 5.188, 5.921], [5.004, 10.19, 9.686], [5.927, 9.121, 8.913], [7.96, 7.156, 11.444], [5.934, 4.643, 5.718], [2.359, 10.478, 5.655], [3.961, 5.355, 7.49], [3.424, 9.337, 5.233], [2.252, 0.192, 7.288], [2.692, 1.472, 5.061], [4.458, 0.77, 8.496], [8.807, 7.499, 6.38], [10.143, 7.243, 7.243], [4.354, 6.725, 5.306], [1.04, 8.897, 9.048], [1.164, 3.635, 11.27], [7.075, 2.644, 9.682], [9.003, 0.622, 7.963], [7.481, 0.161, 7.534], [3.097, 7.391, 12.283], [3.925, 5.029, 24.531], [5.075, 3.278, 24.956], [10.025, 8.204, 20.927], [5.875, 3.986, 17.506], [1.657, 10.395, 19.418], [1.138, 0.452, 15.778], [10.325, 3.288, 24.96], [0.906, 6.8, 21.362], [4.437, 3.664, 19.367], [10.267, 4.313, 18.602], [2.633, 3.286, 24.906], [9.113, 6.312, 20.538], [5.396, 5.029, 23.142], [1.065, 3.257, 21.388], [0.616, 8.482, 19.258], [5.395, 8.531, 23.139], [10.322, 10.287, 24.955], [9.587, 8.859, 17.58], [7.88, 10.285, 24.905], [7.922, 8.535, 22.948], [5.396, 1.532, 23.137], [8.508, 1.254, 19.906], [2.63, 10.283, 24.902], [0.434, 10.258, 21.233], [2.774, 9.147, 17.917], [2.674, 1.538, 22.947], [8.231, 0.037, 17.544], [2.673, 8.536, 22.943], [0.675, 2.333, 16.324], [5.072, 10.282, 24.952], [5.07, 6.78, 24.954], [2.231, 5.178, 19.619], [4.332, 10.347, 17.731], [1.261, 10.288, 23.429], [4.634, 8.764, 20.909], [7.924, 5.034, 22.95], [10.321, 6.784, 24.956], [0.71, 0.754, 13.762], [7.878, 6.788, 24.905], [5.458, 9.037, 19.047], [6.514, 3.282, 23.43], [9.991, 1.823, 21.12], [1.264, 3.288, 23.431], [3.066, 1.243, 18.683], [5.978, 6.491, 21.104], [7.925, 1.537, 22.949], [6.2, 10.296, 21.246], [7.882, 3.285, 24.907], [7.548, 4.932, 20.801], [3.923, 8.531, 24.528], [9.173, 8.534, 24.533], [0.3, 4.95, 20.534], [6.51, 6.781, 23.431], [9.176, 5.034, 24.534], [2.629, 6.786, 24.898], [3.928, 1.531, 24.531], [3.453, 7.393, 20.16], [7.217, 10.289, 19.402], [6.512, 10.283, 23.43], [0.145, 8.536, 23.143], [8.462, 1.496, 14.58], [6.322, 3.364, 21.321], [8.597, 8.819, 19.559], [3.403, 10.25, 20.689], [9.177, 1.537, 24.534], [4.368, 5.635, 19.968], [0.146, 1.54, 23.143], [2.674, 5.031, 22.945], [1.259, 6.785, 23.427], [4.676, 6.078, 18.061], [5.77, 1.124, 18.662], [0.144, 5.036, 23.141], [2.951, 3.12, 14.319], [10.247, 9.368, 15.626], [2.989, 2.805, 12.065], [5.704, 7.352, 16.421], [10.092, 5.646, 12.078], [0.636, 1.744, 19.468], [2.07, 6.925, 18.082], [6.963, 0.874, 15.927], [3.002, 0.727, 12.411], [7.997, 7.662, 16.814], [1.633, 6.556, 14.35], [9.169, 1.099, 12.671], [4.789, 1.809, 20.588], [2.011, 5.034, 16.877], [0.42, 0.06, 17.679], [5.571, 9.672, 16.331], [7.512, 2.846, 17.01], [1.156, 4.382, 15.14], [9.495, 2.027, 17.928], [10.148, 7.403, 14.655], [7.676, 3.731, 14.067], [9.135, 3.664, 20.969], [8.794, 5.58, 17.267], [0.03, 7.087, 17.111], [4.087, 3.184, 16.77], [7.2, 2.096, 12.293], [9.491, 5.119, 15.203], [3.205, 0.892, 15.871], [7.113, 4.881, 18.865], [2.286, 3.361, 18.283]]}, "structure_after_r2SCAN": {"cell_angstrom": [10.5, 10.5, 30.0], "elements": "O O O O O Si Si Si Si O Si Si O O O O O O O O Si Si O O Si Si O O O O Si O O Si Si O O Si O O Si Si Si Si O Si O O O O O O Si Si O O O Si O O O O O Si O O O O O Si O O Hf O Hf Hf Hf Hf O O O O O O O O O O O Hf O O O O O O O O O O O O O O Hf Hf Hf O O O O O Hf Hf Hf O O O O O Hf Hf Hf Hf Hf Hf O Hf O Hf Hf O O O O O Hf Hf O O Hf O O O O O Tb Tb O O Tb Tb O O O Tb Tb O O O O Tb Tb Tb Tb O Tb O O O O O O Tb", "tags": "011010011110010011100101011000111100001111111011100001110000000000111001221111211121211221222121121212211212212121211212122122221122111121222112111111111111111111111111111111", "positions_angstrom": [[1.5, 6.109, 8.375], [0.82, 9.997, 11.239], [3.144, 7.494, 15.079], [9.453, 1.032, 5.048], [1.76, 9.325, 13.714], [4.208, 8.184, 6.053], [9.647, 2.476, 5.843], [9.177, 7.32, 11.216], [2.221, 7.714, 13.762], [3.824, 9.258, 10.395], [7.422, 4.154, 9.338], [3.072, 6.487, 8.242], [7.533, 4.379, 7.745], [4.94, 2.556, 14.29], [8.498, 3.562, 5.43], [2.8, 2.696, 7.367], [1.877, 1.128, 9.49], [4.626, 2.979, 10.836], [5.301, 7.287, 11.451], [9.347, 2.106, 7.406], [7.524, 4.675, 6.158], [9.797, 4.421, 11.393], [7.769, 8.031, 7.487], [6.868, 5.54, 12.542], [6.704, 9.218, 7.517], [0.486, 7.408, 8.6], [9.184, 8.502, 12.303], [3.265, 4.152, 5.283], [8.193, 6.123, 5.774], [9.105, 8.671, 5.247], [3.391, 2.594, 14.747], [8.879, 4.359, 10.047], [9.716, 0.426, 9.452], [5.994, 2.157, 10.93], [9.963, 10.041, 5.56], [0.976, 9.902, 5.04], [5.645, 8.907, 6.332], [2.952, 1.328, 8.232], [5.787, 0.539, 10.731], [5.895, 5.427, 15.516], [1.6, 10.498, 12.578], [3.845, 7.722, 10.98], [0.781, 10.317, 9.663], [6.511, 6.257, 11.161], [10.18, 7.227, 9.948], [2.338, 2.895, 5.811], [9.288, 3.428, 12.59], [3.486, 6.707, 9.782], [6.304, 5.172, 9.939], [3.351, 7.867, 7.406], [0.69, 3.065, 5.679], [9.98, 10.101, 7.182], [4.397, 5.188, 5.921], [4.954, 10.176, 9.67], [5.909, 9.13, 8.909], [7.691, 7.22, 10.557], [5.934, 4.643, 5.718], [2.359, 10.478, 5.655], [3.961, 5.355, 7.49], [3.424, 9.337, 5.233], [2.252, 0.192, 7.288], [2.692, 1.472, 5.061], [4.458, 0.77, 8.496], [8.807, 7.499, 6.38], [10.143, 7.243, 7.243], [4.354, 6.725, 5.306], [1.106, 8.928, 8.864], [0.837, 4.08, 11.185], [6.978, 2.62, 9.67], [9.003, 0.622, 7.963], [7.481, 0.161, 7.534], [2.87, 7.548, 12.255], [3.12, 5.253, 23.761], [4.27, 3.502, 24.186], [9.336, 8.433, 20.15], [5.148, 4.189, 16.873], [0.958, 10.608, 18.734], [0.752, 0.354, 15.397], [9.52, 3.512, 24.19], [0.157, 7.005, 20.619], [3.647, 3.803, 18.736], [9.626, 4.351, 17.919], [1.828, 3.51, 24.136], [8.419, 6.483, 19.581], [4.591, 5.253, 22.372], [0.349, 3.481, 20.618], [-0.036, 8.727, 18.554], [4.59, 8.755, 22.369], [9.517, 10.511, 24.184], [8.95, 9.026, 16.918], [7.075, 10.509, 24.135], [7.117, 8.759, 22.178], [4.591, 1.756, 22.367], [7.822, 1.501, 19.067], [1.825, 10.507, 24.132], [-0.298, 10.48, 20.502], [1.868, 9.587, 16.846], [1.869, 1.762, 22.177], [7.475, 0.116, 16.797], [1.868, 8.76, 22.172], [0.338, 2.41, 15.77], [4.267, 10.506, 24.182], [4.265, 7.004, 24.184], [1.494, 5.415, 18.87], [3.66, 10.545, 16.933], [0.456, 10.512, 22.659], [4.034, 8.834, 20.062], [7.118, 5.258, 22.18], [9.516, 7.008, 24.186], [0.502, 0.934, 13.365], [7.073, 7.012, 24.135], [4.813, 9.115, 18.152], [5.709, 3.506, 22.66], [9.281, 2.056, 20.305], [0.459, 3.512, 22.661], [2.407, 1.401, 18.013], [5.172, 6.795, 20.392], [7.12, 1.761, 22.179], [5.458, 10.485, 20.437], [7.077, 3.509, 24.137], [6.848, 5.112, 20.091], [3.118, 8.755, 23.758], [8.368, 8.758, 23.763], [-0.387, 5.17, 19.774], [5.705, 7.005, 22.66], [8.371, 5.258, 23.764], [1.824, 7.01, 24.128], [3.123, 1.755, 23.76], [2.762, 7.607, 19.232], [6.552, 10.535, 18.626], [5.706, 10.507, 22.66], [-0.66, 8.76, 22.373], [8.292, 1.632, 14.564], [5.564, 3.604, 20.57], [7.876, 9.022, 18.86], [2.736, 10.317, 19.89], [8.372, 1.761, 23.764], [3.514, 5.733, 19.365], [-0.659, 1.764, 22.373], [1.869, 5.255, 22.175], [0.454, 7.009, 22.657], [4.053, 6.094, 17.489], [5.059, 1.289, 17.858], [-0.661, 5.26, 22.371], [2.434, 3.337, 13.664], [9.784, 9.411, 15.035], [2.629, 2.837, 11.516], [5.173, 7.571, 16.107], [9.583, 5.937, 12.048], [-0.019, 1.93, 18.74], [1.582, 7.05, 17.064], [6.271, 1.001, 15.168], [2.884, 0.831, 12.221], [7.462, 7.804, 16.025], [0.901, 6.788, 13.934], [8.897, 1.258, 12.623], [4.001, 1.909, 19.849], [1.315, 5.126, 16.146], [-0.414, 0.276, 17.078], [4.927, 9.806, 15.569], [6.783, 3.027, 16.294], [0.485, 4.344, 14.41], [8.847, 2.169, 16.959], [9.281, 7.37, 14.214], [7.087, 3.972, 13.983], [8.411, 3.888, 20.288], [8.186, 5.728, 16.874], [-0.617, 7.205, 16.58], [3.395, 3.425, 16.143], [6.856, 2.221, 12.299], [8.852, 5.093, 14.876], [2.824, 1.109, 15.227], [6.442, 5.032, 18.186], [1.522, 3.484, 17.591]]}, "notes_on_the_results": {"known_limit": "Where our DFT code holds a lanthanide's 4f shell in the core, it uses pslibrary's PAW files with an added f projector. That projector was set by agreement with VASP, so a repeat in VASP isn't wholly independent. "}, "run_times": ["melt and quench of 2 cells with the learned potential PET-MAD, 64 runs (174 atoms): 2,714 to 5,619 s each on 4 vCPUs (AMD EPYC, Intel Xeon).", "r²SCAN relaxation in our DFT code, 128 runs (174 atoms): 144 to 793 s each on 16 vCPUs (AMD EPYC, Intel Xeon).", "HSE06 single point in our DFT code, 4 runs (174 atoms): 538 to 1,112 s each on 16 vCPUs (AMD EPYC, Intel Xeon)."]}